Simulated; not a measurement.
{"formula": "YCoRuP2", "space_group": "I-4m2", "property": "relaxed structure and formation energy", "method": {"name": "r²SCAN", "program": "dft", "known_error": "On compounds other than oxides and halides in our tests, it missed measured formation enthalpies by 0.06 eV per atom and volumes by 1.6% on average. Its competing phases and elements may have used any of our builds. Put on one zero, their energies agreed within 0.13 meV per atom in nine of ten, but about one magnetic run in fifty ended in another state."}, "notes": ["A learned potential took the relaxation's first steps, and DFT finished it. No distortion of lower symmetry was looked for, except any that an order of spins or orbitals brings, so the crystal may be unstable against one.", "The hull is built from a list of measured and predicted phases of these elements, in the same method. Most of those were relaxed by a learned potential and then loosely by DFT, which in a few left the potential's cell as it was.", "In our tests the cohesive energies of 22 transition metals missed by 0.4 eV per atom on average, and a compound carries its elements' errors in proportion.", "The states at the Fermi level are averaged over about 0.1 eV.", "Our list of phases has no other structure of this formula, so none was compared.", "r²SCAN puts the magnetic metals Cr, Fe and Co too low in energy beside many of their compounds, so one that has been made can seem unstable, most of all where that element is among its competing phases. In our tests, the formation energies of CoSb, Co₂P, Zr₂Co, HfCo₂, FeGe, FeSi and Cr₃Si lay about 0.1 to 0.2 eV per atom above measured ones, but those of Pt's alloys with Cr or Fe (CrPt₃, FePt, FePt₃ and Fe₃Pt) lay about as far below."], "values": {"formation_energy_eV_per_atom": -1.022, "energy_above_hull_meV_per_atom": 62, "cohesive_energy_eV_per_atom": 5.4, "band_gap_eV": 0.0, "states_at_fermi_level_per_eV_per_atom": 0.41, "unenhanced_sommerfeld_coefficient_mJ_per_K2_per_mol_of_atoms": 0.98, "density_g_per_cm3": 7.11, "volume_Å3_per_atom": 14.53, "magnetic_order": "none", "dimensions_of_bonding": 3, "is_polar": false, "nearest_neighbours_Å": {"Co–P": 2.3, "Ru–P": 2.3, "Y–P": 2.98}, "neighbours": {"Y": "8 P at 2.98 Å, 4 Co at 3.10 Å and 4 Ru at 3.10 Å [2 more P at 3.66 Å]", "Co": "4 P at 2.30 Å, 4 Ru at 2.74 Å and 4 Y at 3.10 Å [CoP₄ tetrahedron, angles 107 to 115°]", "Ru": "4 P at 2.30 Å, 4 Co at 2.74 Å and 4 Y at 3.10 Å [RuP₄ tetrahedron, angles 107 to 115°]", "P": "2 Co at 2.30 Å, 2 Ru at 2.30 Å, 1 P at 2.37 Å and 4 Y at 2.98 Å"}, "shortest_distances_of_other_pairs_Å": {"Y–Y": 3.87, "Co–Co": 3.87, "Ru–Ru": 3.87}, "lowest_mixture_of_other_formulas": [{"formula": "YRu2P2", "space_group": "I4/mmm", "share_of_atoms": 0.467, "formation_energy_eV_per_atom": -1.133, "structure_is_from": "the Materials Project"}, {"formula": "YCo5P3", "space_group": "Pnma", "share_of_atoms": 0.36, "formation_energy_eV_per_atom": -0.772, "structure_is_from": "the Materials Project"}, {"formula": "YP", "space_group": "Fm-3m", "share_of_atoms": 0.133, "formation_energy_eV_per_atom": -1.872, "structure_is_from": "the Materials Project"}, {"formula": "RuP2", "space_group": "Pnnm", "share_of_atoms": 0.04, "formation_energy_eV_per_atom": -0.69, "structure_is_from": "the Materials Project"}], "energy_above_that_mixture_meV_per_atom": 62}, "structure": {"cell": {"a": 3.87, "c": 9.698}, "sites": [["Y", "2a", 0, 0, 0], ["Co", "2c", 0, 0.5, 0.25], ["Ru", "2d", 0, 0.5, 0.75], ["P", "4e", 0, 0, 0.3776]], "relaxed_in": "r²SCAN", "before_relaxation": {"source": "a calculated one from the Alexandria database", "space_group": "I-4m2", "cell": {"a": 3.893, "c": 9.731}, "sites": [["Y", "2a", 0, 0, 0], ["Co", "2c", 0, 0.5, 0.25], ["Ru", "2d", 0, 0.5, 0.75], ["P", "4e", 0, 0, 0.3788]]}}, "notes_on_the_results": {"notes": ["Through its 8 P, Y shares faces with 4 Y, edges with 4 Y, 4 Co and 4 Ru, and corners with 8 Co and 8 Ru. Through its 4 P, Co shares edges with 4 Y and 4 Ru, and corners with 8 Y and 4 Co (Co–P–Co 115°). Through its 4 P, Ru shares edges with 4 Y and 4 Co, and corners with 8 Y and 4 Ru (Ru–P–Ru 115°).", "The formation energy is relative to hcp Y (ferromagnetic in r²SCAN, unlike the real metal; the moments lower that metal by about 40 meV per Y atom), ferromagnetic fcc Co (lower in r²SCAN than its usual form), hcp Ru and black P (measured enthalpies usually start from red P or else from white P, which lies higher).", "No lower state came from starting with parallel or opposed spins."]}, "run_times": {"relaxation_and_ground_state": ["The learned potential PET-OMat, first guess at the structure, which DFT may not use (5 atoms): 9 s on 4 vCPUs (AMD EPYC).", "r²SCAN single point, 9 runs: from 7 s (5 atoms, 147 k-points, spin-polarised) to 28 s (10 atoms, 256 k-points, spin-polarised, light settings) on 4 vCPUs (AMD EPYC), summing to 2.0 min.", "r²SCAN single point (10 atoms, 288 k-points, spin-polarised, light settings): 20 s on 16 vCPUs (AMD EPYC).", "r²SCAN relaxation (5 atoms, 512 k-points, 6 steps): 16 s on 4 vCPUs (AMD EPYC).", "r²SCAN single point with band energies (5 atoms, 576 k-points, bands at 284 k-points): 17 s on 4 vCPUs (AMD EPYC).", "Together these used 16 vCPU-minutes."]}}